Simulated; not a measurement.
{"formula": "HgSe", "space_group": "F-43m", "property": "sound speeds, the Debye temperature, and rough estimates of the thermal conductivity", "method": {"name": "Christoffel's equation for sound, starting from the crystal as relaxed in optB86b-vdW", "program": "VASP 6.6.1", "run_in": "optB86b-vdW", "by_quantity": ["Debye temperature, longitudinal speed of sound, transverse speed of sound: optB86b-vdW, from the elastic constants"], "in_general": "The elastic constants, from strained cells in the ground state's own method, give the speeds and the Debye temperature. Cahill's model gives the conductivity of a glass, and Slack's formula a rough one for the crystal, with no scattering calculated and the anharmonicity guessed from Poisson's ratio. In our test on 51 measured crystals, with r²SCAN's elastic constants, Slack's was typically off by a factor of 2.6, either way. The ground state's own program gives the stresses. Our own scripts fit the elastic constants to them, and apply the published formulas."}, "structure": {"cell": {"a": 6.201}, "sites": [["Hg", "4a", 0, 0, 0], ["Se", "4c", 0.25, 0.25, 0.25]], "relaxed_in": "optB86b-vdW", "starting_structure": "a measured one from the Crystallography Open Database"}, "values": {"longitudinal_sound_speed_of_a_polycrystal_in_km/s": 2.84, "shear_sound_speed_of_a_polycrystal_in_km/s": 1.23, "Debye_mean_of_the_sound_speeds_in_km/s": 1.37, "highest_sound_speed_in_any_direction_in_km/s": 3.04, "lowest_sound_speed_in_any_direction_in_km/s": 0.87, "acoustic_impedance_of_a_polycrystal_in_MRayl": 22.1, "Debye_temperature_from_the_elastic_constants_in_K": 131, "least_lattice_thermal_conductivity_at_300_K_by_Cahill's_model_in_W/(m_K)": 0.3, "lattice_thermal_conductivity_at_300_K_by_Slack's_formula_in_W/(m_K)": null}, "notes_on_the_results": {"notes": ["Sound, from the elastic constants by VASP's optB86b-vdW: in a polycrystal 2.84 km/s lengthwise and 1.23 in shear, from a bulk modulus of 47.2 GPa, a shear modulus of 11.8 GPa and a density of 7.79 g/cm³. Its acoustic impedance is 22.1 MRayl.", "The three waves' speeds in km/s are 2.66, 1.55 and 1.55 along a. Over all directions they range from 0.87 to 3.04.", "Debye temperature: 131 K, from a mean speed of 1.37 km/s, which is over the single crystal's directions and weights the slowest waves most.", "Cahill's model gives 0.30 W/(m K) at 300 K for the conductivity that its lattice would have as a glass, which is roughly the least that it could have.", "In optB86b-vdW it is a metal, whose electrons carry and scatter heat, so Slack's estimate is left out."]}, "run_times": {"this_calculation": ["The learned potential PET-OMat, finite-difference Hessian to precondition DFT's relaxation, 2 runs (2 atoms): 8 s each on 4 vCPUs (AMD EPYC).", "VASP, optB86b-vdW relaxation in a fixed cell for the elastic constants, 2 runs (2 atoms, 19×19×19 k-mesh, 3 steps): 5.7 to 8.8 min each on 16 vCPUs (AMD EPYC).", "Together these used 3.9 vCPU-hours."]}}